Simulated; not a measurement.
{"formula": "Zr2Fe12P7", "space_group": "P-6", "property": "magnetic moments under pressure", "method": {"name": "r²SCAN, from cells of slightly less and more volume with the shape and atoms relaxed, at 0 K", "program": "dft", "known_error": "In our tests of r²SCAN on three strongly magnetic metals, the net moment's fall with pressure was within 12% of the measured one in two of them, but three times too small in YFe₂, and in 29 crystals whose d ln m/d ln V was 1 or more, another meta-GGA found no magnetic order in half, and typically differed by a factor of two in the rest."}, "notes": ["Those differ slightly, which adds to the error of any difference between the runs, and can by itself fail a check.", "The remaining notes are on the crystal's structure and ground state.", "r²SCAN puts the magnetic metals Cr, Fe and Co too low in energy beside many of their compounds, so one that has been made can seem unstable, most of all where that element is among its competing phases.", "r²SCAN can give a metal moments that are too large, or that the real one lacks, and can choose the wrong order."], "caution": "Some of these results are doubtful; see the notes after them.", "structure": {"cell": {"a": 8.845, "c": 3.637}, "sites": [["Zr", "1a", 0, 0, 0], ["Zr", "1d", "1/3", "2/3", 0.5], ["Fe", "3j", 0.0919, 0.3937, 0], ["Fe", "3j", 0.3859, 0.2105, 0], ["Fe", "3k", 0.052, 0.7687, 0.5], ["Fe", "3k", 0.5472, 0.1178, 0.5], ["P", "1e", "2/3", "1/3", 0], ["P", "3j", 0.0845, 0.6385, 0], ["P", "3k", 0.2574, 0.0431, 0.5]], "relaxed_in": "r²SCAN", "starting_structure": "a measured one from the Crystallography Open Database"}, "values": {"log_moment_slope_with_log_volume": 3.32, "hydrostatic_bulk_modulus_GPa": 181}, "ground_state": {"method": "r²SCAN", "program": "dft", "energy_above_hull_meV_per_atom": 9, "magnetic_order": "antiferromagnetic", "kind_of_order_is_decided_in_this_method": false}, "notes_on_the_results": {"notes": ["With 2% less and more volume (steps of 0.02 in ln V), and the shape and atoms relaxed, in the same magnetic order, the pressure changes by +3.84 and −3.40 GPa, which is a bulk modulus of 181 GPa. Each 1% of volume changes a by 0.31% and c by 0.37%.", "The integral of the spin density's size, which is 0.83 μB per atom, changes by −6.22% when squeezed and by +7.06% when stretched, so d ln m/d ln V is 3.32.", "Its elastic constants didn't settle whether the structure is mechanically stable, and these results are for it with its symmetry kept.", "The remaining notes are on the crystal's structure and ground state.", "The magnetic order is undecided, since the lowest states are too close to rank with confidence."]}, "run_times": {"this_property": ["r²SCAN relaxation in a fixed cell, 4 runs (42 atoms, 198 k-points, spin-polarised): from 4.6 min (1 step) to 12 min (5 steps) on 16 vCPUs (AMD EPYC), summing to 36 min.", "r²SCAN relaxation in a fixed cell, 3 runs (42 atoms, 198 k-points, spin-polarised): from 49 min (3 steps) to 70 min (6 steps) on 16 vCPUs (AMD EPYC), summing to 3.0 h.", "Together these used 58 vCPU-hours."]}}